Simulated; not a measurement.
{"formula": "Ag2TeF6", "space_group": "P4_2/mnm", "property": "band gap", "method": {"name": "HSE06, without phonons or spin–orbit coupling, but for the values that name the coupling", "program": "dft", "known_error": "In our tests on ten ionic halides to which it gave 4 to 6 eV, HSE06 was 1.1 to 2.6 eV narrower than the measured band gap."}, "notes": ["HSE06's band edges were sought on its k-mesh, at points where the ground state's bands lie at or near their edges, and where its own levels pointed to a narrower gap. So a place that symmetry doesn't fix is usually taken from those bands, and is only rough.", "The change that spin–orbit coupling makes to the gap is from HSE06 made self-consistent with it.", "Coordinates of k are in the reciprocal axes of the conventional cell."], "structure": {"cell": {"a": 5.33, "c": 10.876}, "sites": [["Ag", "4e", 0, 0, 0.3356], ["Te", "2a", 0, 0, 0], ["F", "4f", 0.2758, 0.2758, 0], ["F", "8j", 0.3163, 0.3163, 0.3567]], "relaxed_in": "r²SCAN", "starting_structure": "a calculated one from the Open Quantum Materials Database"}, "values": {"band_gap_eV": 4.03, "gap_type": "indirect", "valence_top_at": "A", "conduction_bottom_at": "R", "least_direct_gap_eV": 4.44, "least_direct_gap_at": "near k = (0.3, 0.29, 0)", "band_gap_with_spin_orbit_eV": 3.92, "least_direct_gap_with_spin_orbit_eV": 4.32}, "ground_state": {"method": "r²SCAN", "program": "dft", "energy_above_hull_meV_per_atom": 91, "band_gap_eV": 2.92, "band_gap_with_spin_orbit_eV": 2.82, "magnetic_order": "none"}, "run_times": {"this_property": ["HSE06 single point with band energies, 2 runs (18 atoms): 26 s (16 k-points, bands at 3 k-points) and 71 s (75 k-points, bands at 7 k-points) on 16 vCPUs (AMD EPYC).", "HSE06+SOC single point with band energies (18 atoms, 16 k-points, bands at 3 k-points): 1.9 min on 32 vCPUs (AMD EPYC).", "Together these used 88 vCPU-minutes."]}}